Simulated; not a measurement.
{"formula": "Cs3PuF7", "space_group": "Cm", "property": "band gap", "method": {"name": "HSE06, without phonons or spin–orbit coupling", "program": "dft", "known_error": "We have no test on such magnets, and in our tests on four magnetic dioxides of actinides HSE06 missed the measured gap by 0.3 eV on average."}, "notes": ["Spin–orbit coupling, which is left out, splits a partly filled f shell, and may change this gap markedly.", "Coordinates of k are in the reciprocal axes of the conventional cell.", "The remaining notes are on the crystal's structure and ground state.", "A partly filled 5f shell has several states in r²SCAN, and a calculation can end in one that is up to 0.1 eV per atom above the lowest, with another gap and another ranking of the magnetic orders.", "r²SCAN puts the filled 5f levels of plutonium too high and the empty ones too low, so the real gap may be much wider than r²SCAN's, as it was by 1.5 to 2 eV in our tests of three dioxides.", "r²SCAN can choose the wrong magnetic order, or give one to a crystal that really has none."], "caution": "The crystal's structure or ground state is in some doubt; see the notes after the results.", "values": {"band_gap_eV": 4.1, "gap_type": "direct", "valence_top_at": "zone-boundary point k = (0, 0, 0.5)", "conduction_bottom_at": "zone-boundary point k = (0, 0, 0.5)", "least_direct_gap_eV": 4.1, "band_gap_with_spin_orbit_eV": null}, "structure": {"cell": {"a": 9.469, "b": 9.002, "c": 7.638, "beta": 124.72}, "sites": [["Cs", "2a", 0, 0, 0], ["Cs", "4b", 0.0017, 0.2616, 0.4926], ["Pu", "2a", 0.5435, 0, 0.0242], ["F", "2a", 0.3712, 0, 0.1368], ["F", "2a", 0.6307, 0, 0.806], ["F", "2a", 0.8348, 0, 0.2319], ["F", "4b", 0.1292, 0.2953, 0.2213], ["F", "4b", 0.3783, 0.1734, 0.7931]], "relaxed_in": "r²SCAN", "starting_structure": "a calculated one from the Alexandria database"}, "ground_state": {"method": "r²SCAN", "program": "dft", "energy_above_hull_meV_per_atom": 0, "band_gap_eV": 1.72, "band_gap_with_spin_orbit_eV": 1.69, "magnetic_order": "ferromagnetic", "kind_of_order_is_decided_in_this_method": false}, "notes_on_the_results": {"notes": ["Both edges belong to the majority spin.", "The conduction bands are as low at a point near k = (0.5, 0, 0.25), to within 0.01 eV.", "HSE06 with spin–orbit coupling isn't set up here for magnets. The change that the coupling makes in r²SCAN would leave a gap of 4.07 eV, but what it does to this partly filled shell there needn't hold in HSE06.", "The remaining notes are on the crystal's structure and ground state.", "The crystal's relaxation moved far from the starting structure.", "The ground state's moments on plutonium are the spins alone, without the orbital moments that spin–orbit coupling brings. The real moments on plutonium, and their order, may be quite different, or they may vanish.", "The magnetic order is undecided, since the lowest states are too close to rank with confidence."]}, "run_times": {"this_property": ["HSE06 single point with band energies, 2 runs (11 atoms, 32 k-points, bands at 2 k-points, spin-polarised): 3.9 to 5.0 min each on 16 vCPUs (AMD EPYC).", "PBEsol+U single point, 2 runs (11 atoms, 12 k-points, spin-polarised): 10 to 34 s each on 4 vCPUs (AMD EPYC).", "PBEsol+U search for the lowest filling of the orbitals (11 atoms, 12 k-points, spin-polarised, light settings): 44 s on 4 vCPUs (AMD EPYC).", "Together these used 2.5 vCPU-hours."]}}